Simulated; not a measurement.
{"material": "monolayer SnSe₂ on NbS₂", "family": "contacts to monolayer semiconductors", "design": {"channel": "SnSe2", "contact": "NbS2", "face": null}, "system": "monolayer SnSe₂ on NbS₂", "channel": "SnSe₂", "contact": "NbS₂", "contact_structure": "2H", "contact_face": "(0001)", "method": "One unstrained sheet on a slab of the contact, relaxed in r²SCAN+rVV10 by our DFT code, with 0.1 eV of Gaussian smearing, from a structure that the learned potential PET-MAD had chosen and relaxed. The free sheet's HSE06 band edges, with spin–orbit shifts from r²SCAN in VASP, are placed by the electrostatic potential at the sheet's innermost atoms. The values are the cells' weighted mean.", "check_against_measurements": {"summary": "Against published spectra of 18 monolayers on clean conductors (such as those of Bruix et al.), hole barriers were 0.20 eV off (root mean square, and 0.64 at worst), and the change from one channel to another 0.13 eV off, while three monolayer transistors' electron barriers (Xing et al. and Liu et al.) were 0.16 to 0.63 eV under the calculated ones. The change from one contact to another is much less sure: in those spectra it was 0.23 eV off, no better than predicting no change (0.20), and in devices, mostly of thicker flakes that were calculated as one sheet, it was 0.34 eV off against 0.42, a gain that rests on one laboratory's series, with only 5 of 14 large calculated changes measured at half their size or more. One more measured contact gave no result, as its relaxation didn't settle. A later comparison, with one spectrum each of MoSSe, WSSe, PtTe₂, phosphorene, arsenene and PbI₂ (such as that of Sakano et al.), was worse: their hole barriers were 0.38 eV off (0.73 for phosphorene), and a change of channel 0.41 eV, against 0.73 for predicting none. Beyond those, only the dichalcogenides of Mo and W, PtSe₂, InSe and GaSe were compared. The other properties, the metallic compounds and most of the other contacts weren't.", "properties": {"electron barrier": {"bar": "missed, with an error of 0.23 eV in a change of contact in spectra, against 0.20 for predicting no change, though it met the bar in devices and, over all the spectra, for a change of channel", "least_change_taken_as_resolved": "0.45 eV"}, "hole barrier": {"bar": "missed, with an error of 0.23 eV in a change of contact in spectra, against 0.20 for predicting no change, though it met the bar in devices and, over all the spectra, for a change of channel", "least_change_taken_as_resolved": "0.45 eV"}}, "failed": {"a barrier's change between two contacts, against spectra": "an error in a change of 0.23 eV, against a bar of 0.40 and 0.20 for predicting no change, though it beat that against devices"}}, "limits": "This is an ideal, clean and static contact to an undoped sheet, unlike a metal that is evaporated straight onto one. The free sheet's edges are moved rigidly, which leaves out the contact's screening of the gap and the mixing of their states. Barriers read from transistors can be far lower. Only pure Fe, Co and Ni have spin, and no charge density wave is looked for, though a contact's free top layer can relax into one. The sheet can shift one thin slab's work function by up to about 0.3 eV.", "definitions": "The electron barrier is the sheet's conduction edge less the Fermi level, and the hole barrier the Fermi level less its valence edge. The spacing is between the two facing planes of atoms. The work of separation parts the two without letting either relax.", "free_sheet": {"structure": "1T", "lattice_A": [3.816, 3.816], "ionisation_energy_eV": 6.482, "electron_affinity_eV": 5.047}, "values": {"electron_barrier_eV": 0.992, "hole_barrier_eV": 0.443, "work_function_of_slab_underside_eV": 6.291, "vacuum_level_change_on_adding_sheet_eV": -0.251, "rigid_work_of_separation_J_per_m2": 0.258, "spacing_between_outer_planes_A": 3.311}, "cells": [{"contact_thickness": "2 layers", "contact_strains": [-0.0102, -0.0102], "area_A2": 37.84, "weight": 0.44, "values": {"electron_barrier_eV": 0.968, "hole_barrier_eV": 0.467, "work_function_of_slab_underside_eV": 6.271, "vacuum_level_change_on_adding_sheet_eV": -0.255, "rigid_work_of_separation_J_per_m2": 0.262, "spacing_between_outer_planes_A": 3.311}, "largest_force_eV_per_A": 0.022, "structure_from_learned_potential": {"cell_A": [[0.0, 6.61, 0.0], [-5.724, -3.305, 0.0], [0.0, 0.0, 29.747]], "symbols": ["Sn", "Se", "Se", "Sn", "Se", "Se", "Sn", "Se", "Se", "S", "S", "S", "S", "Nb", "Nb", "Nb", "Nb", "S", "S", "S", "S", "S", "S", "S", "S", "Nb", "Nb", "Nb", "Nb", "S", "S", "S", "S"], "positions_A": [[-4.508, -0.275, 21.16], [-4.504, 1.928, 22.742], [-2.592, 0.82, 19.591], [-0.69, -0.273, 21.176], [-0.693, 1.936, 22.743], [1.213, 0.831, 19.582], [-2.6, 3.034, 21.159], [-2.606, 5.231, 22.747], [-0.696, 4.147, 19.588], [0.01, 3.298, 16.28], [-2.865, 1.668, 16.271], [-0.007, -0.002, 16.289], [-2.858, -1.648, 16.294], [-0.951, 1.651, 14.711], [-3.812, -0.002, 14.713], [-0.955, 4.958, 14.72], [-3.82, 3.315, 14.715], [0.0, 3.309, 13.148], [-2.865, 1.659, 13.148], [-0.003, -0.0, 13.148], [-2.861, -1.649, 13.148], [-4.77, -1.652, 10.134], [-1.908, 0.0, 10.134], [-4.77, 1.652, 10.134], [-1.908, 3.305, 10.134], [-0.954, 1.652, 8.572], [-3.816, 0.0, 8.572], [-0.954, 4.957, 8.572], [-3.816, 3.305, 8.572], [-4.77, -1.652, 7.0], [-1.908, 0.0, 7.0], [-4.77, 1.652, 7.0], [-1.908, 3.305, 7.0]]}, "structure_after_dft": {"cell_A": [[0.0, 6.61, 0.0], [-5.724, -3.305, 0.0], [0.0, 0.0, 29.747]], "symbols": ["Sn", "Se", "Se", "Sn", "Se", "Se", "Sn", "Se", "Se", "S", "S", "S", "S", "Nb", "Nb", "Nb", "Nb", "S", "S", "S", "S", "S", "S", "S", "S", "Nb", "Nb", "Nb", "Nb", "S", "S", "S", "S"], "positions_A": [[-4.507, -0.279, 21.123], [-4.504, 1.926, 22.7], [-2.595, 0.814, 19.55], [-0.694, -0.277, 21.132], [-0.693, 1.932, 22.7], [1.214, 0.827, 19.542], [-2.601, 3.033, 21.121], [-2.605, 5.229, 22.711], [-0.697, 4.141, 19.547], [0.011, 3.31, 16.217], [-2.878, 1.665, 16.208], [-0.001, -0.013, 16.226], [-2.857, -1.649, 16.29], [-0.949, 1.653, 14.67], [-3.787, -0.05, 14.668], [-1.011, 4.957, 14.67], [-3.792, 3.364, 14.669], [0.006, 3.316, 13.122], [-2.875, 1.657, 13.125], [0.004, -0.01, 13.122], [-2.858, -1.65, 13.064], [-4.77, -1.652, 10.194], [-1.908, 0.0, 10.194], [-4.77, 1.652, 10.194], [-1.908, 3.305, 10.194], [-0.954, 1.652, 8.634], [-3.816, 0.0, 8.634], [-0.954, 4.957, 8.634], [-3.816, 3.305, 8.634], [-4.77, -1.652, 7.062], [-1.908, 0.0, 7.062], [-4.77, 1.652, 7.062], [-1.908, 3.305, 7.062]]}}, {"contact_thickness": "2 layers", "contact_strains": [0.008, 0.008], "area_A2": 88.29, "weight": 0.56, "values": {"electron_barrier_eV": 1.011, "hole_barrier_eV": 0.424, "work_function_of_slab_underside_eV": 6.307, "vacuum_level_change_on_adding_sheet_eV": -0.248, "rigid_work_of_separation_J_per_m2": 0.255, "spacing_between_outer_planes_A": 3.311}, "largest_force_eV_per_A": 0.007, "structure_from_learned_potential": {"cell_A": [[-1.908, 9.915, 0.0], [-7.632, -6.61, 0.0], [0.0, 0.0, 29.645]], "symbols": ["Sn", "Se", "Se", "Sn", "Se", "Se", "Sn", "Se", "Se", "Sn", "Se", "Se", "Sn", "Se", "Se", "Sn", "Se", "Se", "Sn", "Se", "Se", "S", "S", "S", "S", "S", "S", "S", "S", "S", "Nb", "Nb", "Nb", "Nb", "Nb", "Nb", "Nb", "Nb", "Nb", "S", "S", "S", "S", "S", "S", "S", "S", "S", "S", "S", "S", "S", "S", "S", "S", "S", "S", "Nb", "Nb", "Nb", "Nb", "Nb", "Nb", "Nb", "Nb", "Nb", "S", "S", "S", "S", "S", "S", "S", "S", "S"], "positions_A": [[-8.988, 1.232, 21.06], [-8.993, 3.439, 22.635], [-7.088, 2.333, 19.491], [-10.893, 4.541, 21.05], [-10.895, 6.735, 22.64], [-8.979, 5.644, 19.474], [-7.08, 4.542, 21.058], [-7.078, 6.742, 22.642], [-5.17, 5.645, 19.48], [-8.984, 7.843, 21.07], [-8.991, 10.046, 22.645], [-7.069, 8.958, 19.497], [-3.262, 4.538, 21.062], [-3.261, 6.742, 22.641], [-1.35, 5.631, 19.486], [-5.166, 7.846, 21.064], [-5.163, 10.053, 22.642], [-3.268, 8.946, 19.474], [-7.077, 11.153, 21.076], [-7.085, 13.358, 22.643], [-5.177, 12.266, 19.48], [-1.272, 6.636, 16.162], [-3.817, 4.407, 16.187], [-0.65, 3.317, 16.184], [-6.348, 2.201, 16.149], [-3.189, 1.087, 16.173], [0.002, 0.008, 16.188], [-5.749, -1.098, 16.143], [-2.558, -2.202, 16.186], [-5.098, -4.404, 16.186], [-1.915, 4.78, 14.63], [-4.442, 2.57, 14.618], [-1.276, 1.469, 14.635], [-7.005, 0.374, 14.595], [-3.821, -0.741, 14.616], [-2.556, 8.092, 14.629], [-6.375, -2.945, 14.62], [-5.095, 5.873, 14.637], [-7.637, 3.676, 14.626], [-1.293, 6.617, 13.072], [-3.822, 4.413, 13.081], [-0.654, 3.305, 13.082], [-6.36, 2.214, 13.067], [-3.181, 1.096, 13.076], [-0.008, 0.005, 13.083], [-5.735, -1.109, 13.065], [-2.554, -2.211, 13.081], [-5.094, -4.408, 13.081], [-7.632, -1.469, 10.097], [-2.544, 2.938, 10.097], [-6.996, -4.774, 10.097], [-5.088, 0.734, 10.097], [-1.908, -0.367, 10.097], [-8.268, 1.836, 10.097], [-4.452, -2.57, 10.097], [-3.18, 6.243, 10.097], [-5.724, 4.039, 10.097], [-1.908, 4.774, 8.554], [-4.452, 2.57, 8.554], [-1.272, 1.469, 8.554], [-6.996, 0.367, 8.554], [-3.816, -0.734, 8.554], [-2.544, 8.079, 8.554], [-6.36, -2.938, 8.554], [-5.088, 5.875, 8.554], [-7.632, 3.672, 8.554], [-7.632, -1.469, 7.0], [-2.544, 2.938, 7.0], [-6.996, -4.774, 7.0], [-5.088, 0.734, 7.0], [-1.908, -0.367, 7.0], [-8.268, 1.836, 7.0], [-4.452, -2.57, 7.0], [-3.18, 6.243, 7.0], [-5.724, 4.039, 7.0]]}, "structure_after_dft": {"cell_A": [[-1.908, 9.915, 0.0], [-7.632, -6.61, 0.0], [0.0, 0.0, 29.645]], "symbols": ["Sn", "Se", "Se", "Sn", "Se", "Se", "Sn", "Se", "Se", "Sn", "Se", "Se", "Sn", "Se", "Se", "Sn", "Se", "Se", "Sn", "Se", "Se", "S", "S", "S", "S", "S", "S", "S", "S", "S", "Nb", "Nb", "Nb", "Nb", "Nb", "Nb", "Nb", "Nb", "Nb", "S", "S", "S", "S", "S", "S", "S", "S", "S", "S", "S", "S", "S", "S", "S", "S", "S", "S", "Nb", "Nb", "Nb", "Nb", "Nb", "Nb", "Nb", "Nb", "Nb", "S", "S", "S", "S", "S", "S", "S", "S", "S"], "positions_A": [[-8.987, 1.233, 21.039], [-8.992, 3.441, 22.613], [-7.091, 2.332, 19.463], [-10.893, 4.539, 21.024], [-10.891, 6.733, 22.613], [-8.978, 5.636, 19.445], [-7.08, 4.541, 21.033], [-7.079, 6.741, 22.615], [-5.167, 5.643, 19.455], [-8.985, 7.84, 21.036], [-8.985, 10.044, 22.615], [-7.064, 8.95, 19.468], [-3.262, 4.536, 21.039], [-3.259, 6.741, 22.617], [-1.352, 5.627, 19.462], [-5.166, 7.844, 21.04], [-5.162, 10.054, 22.614], [-3.265, 8.941, 19.45], [-7.076, 11.15, 21.04], [-7.083, 13.352, 22.615], [-5.174, 12.264, 19.452], [-1.267, 6.628, 16.139], [-3.82, 4.413, 16.185], [-0.655, 3.333, 16.15], [-6.347, 2.197, 16.099], [-3.188, 1.086, 16.12], [0.01, -0.021, 16.158], [-5.743, -1.101, 16.094], [-2.552, -2.214, 16.188], [-5.07, -4.402, 16.177], [-1.952, 4.79, 14.604], [-4.421, 2.633, 14.594], [-1.222, 1.473, 14.613], [-7.031, 0.364, 14.57], [-3.772, -0.79, 14.593], [-2.593, 8.062, 14.604], [-6.355, -3.013, 14.596], [-5.068, 5.882, 14.608], [-7.655, 3.739, 14.599], [-1.286, 6.616, 13.041], [-3.822, 4.421, 13.032], [-0.654, 3.326, 13.067], [-6.354, 2.213, 13.064], [-3.181, 1.098, 13.082], [-0.0, -0.021, 13.064], [-5.726, -1.108, 13.062], [-2.546, -2.218, 13.027], [-5.064, -4.403, 13.037], [-7.632, -1.469, 10.122], [-2.544, 2.938, 10.122], [-6.996, -4.774, 10.122], [-5.088, 0.734, 10.122], [-1.908, -0.367, 10.122], [-8.268, 1.836, 10.122], [-4.452, -2.57, 10.122], [-3.18, 6.243, 10.122], [-5.724, 4.039, 10.122], [-1.908, 4.774, 8.582], [-4.452, 2.57, 8.582], [-1.272, 1.469, 8.582], [-6.996, 0.367, 8.582], [-3.816, -0.734, 8.582], [-2.544, 8.079, 8.582], [-6.36, -2.938, 8.582], [-5.088, 5.875, 8.582], [-7.632, 3.672, 8.582], [-7.632, -1.469, 7.03], [-2.544, 2.938, 7.03], [-6.996, -4.774, 7.03], [-5.088, 0.734, 7.03], [-1.908, -0.367, 7.03], [-8.268, 1.836, 7.03], [-4.452, -2.57, 7.03], [-3.18, 6.243, 7.03], [-5.724, 4.039, 7.03]]}}], "notes_on_the_results": {"notes": ["in the second cell, the contact's top layer has distorted, by up to 0.08 Å, as in a charge density wave that fits this cell or by the sheet's pull, while the slab's bottom was held flat, so the barriers and the step in the vacuum level include any change that this makes in the contact"]}, "run_times": ["starting structure from the learned potential PET-MAD, 2 runs (33 to 75 atoms): 36 to 41 s each on 16 vCPUs (AMD EPYC).", "r²SCAN+rVV10 relaxation in our DFT code, 2 runs (33 to 75 atoms): 385 to 1,424 s each on 16 vCPUs (AMD EPYC, Intel Xeon).", "r²SCAN+rVV10 single point in our DFT code (33 atoms): 66 s on 16 vCPUs (AMD EPYC).", "r²SCAN+rVV10 single points on the whole and its two parts in our DFT code (33 atoms): 94 s on 16 vCPUs (Intel Xeon).", "r²SCAN+rVV10 single point in our DFT code (75 atoms): 110 s on 60 vCPUs (Intel Xeon).", "r²SCAN+rVV10 single points on the whole and its two parts in our DFT code (75 atoms): 114 s on 16 vCPUs (AMD EPYC)."]}